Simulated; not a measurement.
{"formula": "TbAl", "space_group": "Pbcm", "property": "plasma frequency and Fermi velocity", "method": {"name": "r²SCAN", "program": "Our DFT code and BoltzTraP2 26.3.1", "known_error": "In our tests on 28 metals, its plasma frequencies missed the measured ones by 13% in the median and were mostly too high, most of all in the magnets Fe and FeSn, at 1.7 and 2.6 times the measured."}, "notes": ["BoltzTraP2 interpolated the bands from 661 irreducible k-points. The sums over the Fermi surface are at 300 K, without spin–orbit coupling. The plasma frequency is Drude's, unscreened. All electrons are taken to have one mean free path λ, which isn't calculated. Correlations that make electrons heavier are left out.", "The remaining notes are on the crystal's structure and ground state.", "Tb is calculated as trivalent, with its 4f electrons held in the core, so their moment and levels are left out. Its PAW file is pslibrary's, regenerated with an added f projector that was set by agreement with VASP."], "caution": "The crystal's structure or ground state is in some doubt; see the notes after the results.", "values": {"plasma_frequency_eV": 2.16, "rms_fermi_velocity_1e5_m_per_s": 2.87, "resistivity_times_mean_free_path_1e-16_ohm_m2": 33.2, "lowest_plasma_frequency_eV": 1.51, "highest_plasma_frequency_eV": 2.76, "resistivity_times_mean_free_path_along_best_axis_1e-16_ohm_m2": 22.2, "resistivity_times_mean_free_path_along_worst_axis_1e-16_ohm_m2": 53.8}, "structure": {"cell": {"a": 5.833, "b": 11.441, "c": 5.619}, "sites": [["Tb", "4d", 0.0955, 0.1665, 0.25], ["Tb", "4d", 0.3354, 0.4857, 0.25], ["Al", "4c", 0.5665, 0.25, 0], ["Al", "4d", 0.165, 0.9003, 0.25]], "relaxed_in": "r²SCAN", "starting_structure": "a calculated one from the Materials Project"}, "ground_state": {"method": "r²SCAN", "program": "our DFT code", "energy_above_hull_meV_per_atom": 0, "magnetic_order_without_4f_moments": "none"}, "notes_on_the_results": {"notes": ["The plasma frequency is 2.76 eV along c, 2.02 along b and 1.51 along a, with a root mean square of 2.16. On their own k-mesh, these sums have 0.51 states per eV and atom at the Fermi level.", "The resistivity times λ is 22.2 × 10⁻¹⁶ Ω m² along c, 37.2 along b and 53.8 along a, with a harmonic mean of 33.2.", "The remaining notes are on the crystal's structure and ground state.", "Learned potentials relaxed some other structures of this formula and put them higher, and DFT didn't calculate them, so one may still be lower."]}, "run_times": {"this_property": ["Our DFT code, r²SCAN single point with band energies, 7 runs (16 atoms, 144 k-points): from 12 s (bands at 48 k-points) to 30 s (bands at 661 k-points) on 16 vCPUs (AMD EPYC), summing to 2.3 min.", "BoltzTraP2, band interpolation and Boltzmann transport, 4 runs (16 atoms): from 2 s (9 bands, 48 irreducible k-points) to 5 s (10 bands, 661 irreducible k-points) on 4 vCPUs (AMD EPYC), summing to 13 s.", "Together these used 38 vCPU-minutes."]}}